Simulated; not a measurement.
{"series": "Guests making the same hops into vacancies of amorphous Hf₄₁Si₁₁N₄₈, in which only the guest changes", "guest": "Sb", "host": "amorphous Hf₄₁Si₁₁N₄₈", "what": "One Sb atom on a site of Hf, hopping into a vacancy of that site's element beside it. A real glass needn't diffuse by vacancies, which can close up, above all when it's warm.", "method": "Plane-wave PAW DFT in our DFT code, in neutral cells at the host's own lattice, with a Gaussian smearing of 0.1 eV and no vibrational terms. r²SCAN relaxed the atoms to about 0.025 eV/Å, and ran climbing-image elastic bands to 0.06, at the one k-point (¼, ¼, ¼) and without the program's default test that a top has only one unstable direction. Its energies are single points with a search for lower electronic states, on a shifted 2×2×2 mesh, with a smooth cutoff centred on 510 eV, and are extrapolated to no smearing. PBEsol and RPBE have the same structures, scaled to the host's volume in that functional, with no relaxation or search of their own, so a very low barrier can come out negative. They start from r²SCAN's state, or for a foreign guest from V to Ni afresh, with a moment on it.", "search": "The learned potential PET-MAD-S 1.6 tried 24 random vacancies, each with up to three of its nearest like atoms. 21 stayed open at both ends of a hop with a barrier, and each took its easiest such hop. r²SCAN ran 12 of them for the host's own atom, and these are among those that it confirmed. So they aren't a fair sample of all its sites, and probably favour that atom over a guest. A guest starts from that atom's band. The potential also relaxed three bowed paths for it, and r²SCAN ran the lowest that went another way, if that was about as low. Other neighbours' hops, and the vacancy's way back round the guest, weren't tried.", "definitions": "The substitution energy is that of exchanging a host atom for the guest, with both elements as reservoirs. It and the binding count from any lower state to which the host relaxed once its atom was put back (host_settled_by_eV). A vacancy's formation energy is against its own element too. The binding is positive where the guest makes the vacancy cheaper to form. The barrier is the path's top over its start. The activation over the host's own atom is the guest's barrier, less that atom's on the same hop and less the binding. An element's reference is its crystal, relaxed in each functional: rhombohedral Sb; hexagonal close-packed Hf. A rate is (kT/h) exp(−barrier/kT), with that prefactor assumed, for a guest that is already at the start. It ignores the hop back, and so is no rate of diffusion. Neighbours lie within 0.45 Å of the sum of the two covalent radii. Charges and volumes are Bader's, and are null where the program warned of unstable basins at or beside the guest, and for Be, whose charges proved erratic. Moments are Hirshfeld's, and in a host that is otherwise no magnet a small one on the cell alone may be an artefact. atoms_near lists those within 3.6 Å of the guest, by their x, y and z from it in Å. band is at the one k-point, and gives each image's distance of the guest from its start in Å, and its energy in eV. Of the other bands, an unfinished one was usually stopped as too high, so its top is no saddle, and one to no well ends under 0.05 eV below its top. band's_warnings are the program's own codes. estimated_change_at_a_relaxed_volume_eV comes from the pressures and the bulk modulus, and isn't included in any value.", "lab_check": "This sort of host hasn't been checked. In metallic glasses, changes between guests in the main method's mean activation over the host's own atom missed those in measured activation energies of diffusion by 105% of their size.", "known_errors": "Sites differ, and one guest's barriers in one host scatter by a median 60% of their mean. A missed path leaves a barrier too high. Twice as many bowed paths from another seed moved 48 barriers by a mean of 0.000 eV (0.0% of their mean size). Going from the one k-point to the mesh moved 1309 barriers of voids and vacancies by a mean of 0.05 eV (5% of their mean size), and a 3×3×3 mesh then moved 16 voids' barriers by a mean of 0.02 eV (1% of their mean size). VASP's r²SCAN, on the same structures, differed from 23 barriers by a mean of 0.005 eV (0.5% of their mean size). The test of a top's order left 13 voids' barriers unchanged, 12 of them in metallic glasses. Three more, in trial cells of nitrides, gave no comparison, as the repeat found a lower start. No larger cell was tried.", "the_host": {"cells": "3 periodic cells with no surface, chosen from four or five for a low energy and no strong Bragg peak, though so small a cell can be partly ordered or demixed. Learned potentials quenched them from the melt (NEP89, under 1 GPa, at about 600 K/ps; PET-MAD-S 1.6 at about 300 K/ps), with springs to keep hot anions from pairing. The learned PET-MAD-S 1.6 annealed each briefly and kept whichever of 430 or more local disturbances, swaps of unlike atoms among them, lowered it, and r²SCAN relaxed it to about zero stress. Such a glass can still settle further, and a deposited film can be more porous, less pure or crystalline.", "atoms_in_a_cell": {"Hf": 46, "N": 54, "Si": 12}, "in_r²SCAN_without_spin": {"density_g_cm3": 9.89, "one_cell's_rough_bulk_modulus_GPa": 170, "states_at_the_Fermi_level_per_eV_and_atom": 0.15, "mean_Bader_charges_e": {"Hf": 2.19, "N": -1.85, "Si": -0.09}}}, "over_the_hops": {"on_Hf_sites": {"substitution_energy_eV": {"count": 4, "mean": {"r²SCAN": 4.01, "PBEsol": 3.93, "RPBE": 3.63}, "r²SCAN's_range": [2.87, 5.35], "r²SCAN's_standard_error": 0.51, "methods'_agreement_beyond_0.05_eV": {"on_each_member's_sign": {"agree": 4, "disagree": 0}, "on_each_pair's_order": {"agree": 6, "disagree": 0}}}, "binding_to_the_vacancy_eV": {"count": 2, "mean": {"r²SCAN": -0.84, "PBEsol": -0.58, "RPBE": -0.66}, "r²SCAN's_range": [-2.31, 0.64], "r²SCAN's_standard_error": 1.48, "methods'_agreement_beyond_0.05_eV": {"on_each_member's_sign": {"agree": 2, "disagree": 0}, "on_each_pair's_order": {"agree": 1, "disagree": 0}}}, "barrier_eV": {"count": 4, "mean": {"r²SCAN": 1.04, "PBEsol": 0.97, "RPBE": 0.92}, "r²SCAN's_range": [0.35, 2.34], "r²SCAN's_standard_error": 0.47, "methods'_agreement_beyond_0.05_eV": {"on_each_member's_sign": {"agree": 4, "disagree": 0}, "on_each_pair's_order": {"agree": 5, "disagree": 0, "too_close_to_tell": 1}}}, "activation_over_the_host's_own_atom_eV": {"count": 2, "mean": {"r²SCAN": 0.06, "PBEsol": -0.3, "RPBE": 0.03}, "r²SCAN's_range": [-0.73, 0.85], "r²SCAN's_standard_error": 0.79, "methods'_agreement_beyond_0.05_eV": {"on_each_member's_sign": {"agree": 2, "disagree": 0}, "on_each_pair's_order": {"agree": 1, "disagree": 0}}}}}, "hops": [{"hop": 1, "cell": 1, "between_sites_of": "Hf", "barrier_eV": {"r²SCAN": 1.11, "PBEsol": 0.97, "RPBE": 1.1}, "end_over_start_eV": {"r²SCAN": 0.95, "PBEsol": 0.7, "RPBE": 1.01}, "substitution_energy_eV": {"r²SCAN": 5.35, "PBEsol": 5.13, "RPBE": 4.76}, "binding_to_the_vacancy_eV": {"r²SCAN": 0.64, "PBEsol": 0.72, "RPBE": 0.6}, "activation_over_the_host's_own_atom_eV": {"r²SCAN": -0.73, "PBEsol": -0.94, "RPBE": -0.64}, "barrier_of_the_host's_own_atom_eV": {"r²SCAN": 1.19, "PBEsol": 1.19, "RPBE": 1.15}, "vacancy's_formation_energy_with_no_guest_eV": {"r²SCAN": 2.81, "PBEsol": 3.36, "RPBE": 2.31}, "log10_of_the_hop's_rate_per_s": {"100 °C": {"r²SCAN": -2.1, "PBEsol": -0.1, "RPBE": -1.9, "spread": 2.0}, "400 °C": {"r²SCAN": 4.8, "PBEsol": 5.9, "RPBE": 4.9, "spread": 1.1}}, "in_r²SCAN": {"with_no_vacancy": {"distance_from_the_site_Å": 0.4, "neighbours": {"Hf": {"count": 6, "shortest_Å": 3.04, "mean_Å": 3.25}, "N": {"count": 1, "shortest_Å": 2.11, "mean_Å": 2.11}, "Si": {"count": 2, "shortest_Å": 2.54, "mean_Å": 2.64}}, "charge_e": 0.68, "volume_Å³": 19.1, "moment_μB": 0.0}, "at_the_start": {"neighbours": {"Hf": {"count": 4, "shortest_Å": 3.43, "mean_Å": 3.52}, "N": {"count": 2, "shortest_Å": 2.11, "mean_Å": 2.17}, "Si": {"count": 1, "shortest_Å": 2.65, "mean_Å": 2.65}}, "charge_e": 1.23, "volume_Å³": 19.5, "moment_μB": 0.0, "atoms_near": "N 1.06 -1.67 -0.73; N -0.72 1.02 -1.86; N 0.62 -0.81 2.45; Si -2.44 -1.03 0.04; N -1.43 1.63 1.93; Si 0.43 -2.96 0.33; N 3.03 0.11 0.33; Si -0.98 2.61 -1.24; N 0.23 3.11 -0.08; Hf 2.51 0.36 2.32; Hf 0.24 -2.49 -2.46; Hf -2.09 -0.42 -2.85; Hf -0.46 0.63 3.48"}, "at_the_top": {"neighbours": {"Hf": {"count": 5, "shortest_Å": 3.19, "mean_Å": 3.34}, "N": {"count": 3, "shortest_Å": 2.02, "mean_Å": 2.21}}, "charge_e": 1.43, "volume_Å³": 19.8, "moment_μB": 0.0, "atoms_near": "N -0.11 -2.01 0.11; N -1.89 0.61 -0.97; N 2.01 -0.39 1.27; N 0.59 2.09 -1.76; N 1.68 -0.55 -2.23; N -0.94 2.75 0.80; Si -2.16 2.22 -0.32; Hf -0.93 0.90 -2.92; Hf 0.89 3.08 -0.02; Hf 2.08 -2.39 0.94; N -1.30 -1.24 -2.92; Hf -0.99 -2.90 -1.58; N -0.45 -1.15 3.29; Si -0.82 -3.19 1.25; Hf 1.41 -0.06 3.25"}, "moving_most_across_the_top": "the guest", "at_the_end": {"neighbours": {"Hf": {"count": 5, "shortest_Å": 3.14, "mean_Å": 3.3}, "N": {"count": 3, "shortest_Å": 2.05, "mean_Å": 2.13}}, "charge_e": 1.57, "volume_Å³": 19.0, "moment_μB": 0.0}, "jump_Å": 2.09, "neighbours_left_behind": 5, "other_atoms_that_moved_over_1_Å": [], "band": [[0.0, 0.0], [0.4, 0.32], [1.0, 0.92], [1.6, 1.15], [1.9, 0.98], [2.0, 0.94], [2.1, 1.0], [2.1, 0.96]], "band's_warnings": ["neb_end_point"], "moved_with_spin": false, "rise_in_the_cell's_pressure_from_start_to_top_GPa": 0.08, "estimated_change_at_a_relaxed_volume_eV": {"barrier": -0.01}}, "notes_on_the_results": {"doubts": ["At the end, a host atom lies over 1 Å from its place in the hop of the host's own atom."]}}, {"hop": 2, "cell": 1, "between_sites_of": "Hf", "left_the_site": "With no vacancy beside it, the guest slid 1.3 Å off the site.", "no_binding": "The guest's places with and without the vacancy are 1.3 Å apart, so the difference between two sites might count as binding.", "doubts": ["Some of these results are doubtful; see the notes after them."], "barrier_eV": {"r²SCAN": 0.35, "PBEsol": 0.33, "RPBE": 0.26}, "end_over_start_eV": {"r²SCAN": -0.28, "PBEsol": -0.08, "RPBE": -0.25}, "substitution_energy_eV": {"r²SCAN": 2.87, "PBEsol": 2.99, "RPBE": 2.67}, "barrier_of_the_host's_own_atom_eV": {"r²SCAN": 1.35, "PBEsol": 1.35, "RPBE": 1.36}, "vacancy's_formation_energy_with_no_guest_eV": {"r²SCAN": 2.23, "PBEsol": 2.63, "RPBE": 1.91}, "log10_of_the_hop's_rate_per_s": {"100 °C": {"r²SCAN": 8.2, "PBEsol": 8.5, "RPBE": 9.4, "spread": 1.2}, "400 °C": {"r²SCAN": 10.5, "PBEsol": 10.7, "RPBE": 11.2, "spread": 0.7}}, "in_r²SCAN": {"with_no_vacancy": {"distance_from_the_site_Å": 1.3, "neighbours": {"Hf": {"count": 7, "shortest_Å": 2.82, "mean_Å": 3.22}, "Si": {"count": 1, "shortest_Å": 2.65, "mean_Å": 2.65}}, "charge_e": -0.54, "volume_Å³": 27.8, "moment_μB": 0.0}, "at_the_start": {"neighbours": {"Hf": {"count": 4, "shortest_Å": 2.87, "mean_Å": 3.17}, "N": {"count": 1, "shortest_Å": 2.23, "mean_Å": 2.23}, "Si": {"count": 1, "shortest_Å": 2.72, "mean_Å": 2.72}}, "charge_e": 0.19, "volume_Å³": 27.3, "moment_μB": 0.0, "atoms_near": "N 2.21 0.24 0.16; Si 0.83 -0.89 -2.43; N -2.79 -0.38 -0.15; Hf 2.14 -1.89 -0.31; Hf 1.78 2.49 0.58; N -1.82 1.61 -2.00; Hf -2.41 -0.35 2.07; N -0.66 -0.78 3.03; N 0.88 2.74 -1.48; N 1.61 -2.47 1.77; Hf 2.45 1.26 -2.13"}, "at_the_top": {"neighbours": {"Hf": {"count": 5, "shortest_Å": 2.83, "mean_Å": 3.23}, "Si": {"count": 1, "shortest_Å": 2.83, "mean_Å": 2.83}}, "charge_e": 0.03, "volume_Å³": 26.9, "moment_μB": 0.0, "atoms_near": "N 2.51 -0.31 -0.50; Si -1.66 2.15 0.78; Hf 2.03 1.97 -0.04; Hf -2.32 -0.95 1.47; N -0.59 -1.42 2.48; N -2.72 -0.93 -0.77; N 1.09 2.16 -2.11; N -1.63 0.99 -2.65; Si 0.79 -1.42 -2.89; Hf 2.23 -2.32 -0.91; Si 1.25 1.22 2.90; Hf -3.19 1.07 -1.08; Hf -0.87 2.93 -1.82"}, "moving_most_across_the_top": "the guest", "at_the_end": {"neighbours": {"Hf": {"count": 4, "shortest_Å": 2.8, "mean_Å": 3.19}, "Si": {"count": 2, "shortest_Å": 2.62, "mean_Å": 2.65}}, "charge_e": -0.5, "volume_Å³": 30.7, "moment_μB": 0.0}, "jump_Å": 1.55, "neighbours_left_behind": 4, "other_atoms_that_moved_over_1_Å": [], "band": [[0.0, 0.0], [0.3, 0.06], [0.5, 0.19], [0.9, 0.32], [1.1, 0.29], [1.3, 0.16], [1.5, -0.04], [1.6, -0.16], [1.6, -0.18], [1.6, -0.24], [1.6, -0.29]], "moved_with_spin": false, "rise_in_the_cell's_pressure_from_start_to_top_GPa": 0.27, "estimated_change_at_a_relaxed_volume_eV": {"barrier": -0.01}}, "notes_on_the_results": {"doubts": ["At the end, the guest lies over 1 Å from its place in the hop of the host's own atom."]}}, {"hop": 3, "cell": 2, "between_sites_of": "Hf", "no_binding": "The guest's places with and without the vacancy are 1.3 Å apart, so the difference between two sites might count as binding.", "doubts": ["Some of these results are doubtful; see the notes after them."], "barrier_eV": {"r²SCAN": 2.34, "PBEsol": 2.29, "RPBE": 1.99}, "end_over_start_eV": {"r²SCAN": 1.83, "PBEsol": 1.66, "RPBE": 1.53}, "substitution_energy_eV": {"r²SCAN": 4.05, "PBEsol": 3.85, "RPBE": 3.56}, "barrier_of_the_host's_own_atom_eV": {"r²SCAN": 2.84, "PBEsol": 2.73, "RPBE": 2.54}, "log10_of_the_hop's_rate_per_s": {"100 °C": {"r²SCAN": -18.8, "PBEsol": -18.0, "RPBE": -14.0, "spread": 4.8}, "400 °C": {"r²SCAN": -4.4, "PBEsol": -4.0, "RPBE": -1.8, "spread": 2.6}}, "in_r²SCAN": {"with_no_vacancy": {"distance_from_the_site_Å": 0.6, "neighbours": {"Hf": {"count": 4, "shortest_Å": 2.97, "mean_Å": 3.23}, "N": {"count": 1, "shortest_Å": 2.13, "mean_Å": 2.13}, "Si": {"count": 2, "shortest_Å": 2.62, "mean_Å": 2.72}}, "charge_e": 0.3, "volume_Å³": 24.1, "moment_μB": 0.0}, "at_the_start": {"neighbours": {"Hf": {"count": 5, "shortest_Å": 2.96, "mean_Å": 3.35}, "N": {"count": 2, "shortest_Å": 2.04, "mean_Å": 2.05}, "Si": {"count": 1, "shortest_Å": 2.68, "mean_Å": 2.68}}, "charge_e": 0.96, "volume_Å³": 23.0, "moment_μB": 0.0, "atoms_near": "N -1.89 0.32 0.70; N 0.63 -1.79 0.81; Si 1.18 1.59 1.79; N 2.45 -0.54 -1.27; Hf 0.89 0.16 -2.82; N 1.15 2.01 -1.97; N -1.96 -2.55 -0.71; Hf -2.92 -1.51 0.74; Hf 2.72 -2.02 0.33; Hf -2.04 0.93 2.61; Si 0.36 0.11 3.49; Hf 0.00 -3.58 -0.29"}, "at_the_top": {"neighbours": {"Hf": {"count": 2, "shortest_Å": 3.18, "mean_Å": 3.29}, "N": {"count": 1, "shortest_Å": 2.01, "mean_Å": 2.01}, "Si": {"count": 1, "shortest_Å": 2.79, "mean_Å": 2.79}}, "charge_e": 0.85, "volume_Å³": 27.9, "moment_μB": 0.3, "cell's_moment_μB": 0.8, "moment's_size_in_each_method_μB": {"r²SCAN": 0.3, "PBEsol": 0.1, "RPBE": 0.2}, "atoms_near": "N -1.12 -1.31 1.03; N 1.92 0.47 -1.70; Si 2.03 -0.24 1.89; N 1.16 2.68 0.35; N -2.47 0.93 -1.53; N -1.90 2.09 1.22; Hf 2.76 1.54 -0.32; Hf -1.26 -1.06 2.98; Si 0.31 3.43 -1.04"}, "moving_most_across_the_top": "the guest", "at_the_end": {"neighbours": {"Hf": {"count": 6, "shortest_Å": 3.34, "mean_Å": 3.41}, "N": {"count": 3, "shortest_Å": 2.03, "mean_Å": 2.14}}, "charge_e": 1.5, "volume_Å³": 20.1, "moment_μB": 0.0}, "jump_Å": 2.88, "neighbours_left_behind": 6, "other_atoms_that_moved_over_1_Å": [], "band": [[0.0, 0.0], [0.4, 0.49], [1.1, 1.16], [1.6, 1.09], [1.7, 1.48], [2.1, 2.3], [2.5, 1.93], [2.9, 1.75]], "other_bands'_tops_eV": ["2.35"], "moved_with_spin": false, "rise_in_the_cell's_pressure_from_start_to_top_GPa": 1.55, "estimated_change_at_a_relaxed_volume_eV": {"barrier": -0.12}}, "notes_on_the_results": {"doubts": ["At the start, a host atom lies over 1 Å from its place in the hop of the host's own atom."]}}, {"hop": 4, "cell": 3, "between_sites_of": "Hf", "barrier_eV": {"r²SCAN": 0.37, "PBEsol": 0.29, "RPBE": 0.34}, "end_over_start_eV": {"r²SCAN": -0.42, "PBEsol": -0.32, "RPBE": -0.45}, "substitution_energy_eV": {"r²SCAN": 3.75, "PBEsol": 3.76, "RPBE": 3.51}, "binding_to_the_vacancy_eV": {"r²SCAN": -2.31, "PBEsol": -1.87, "RPBE": -1.91}, "activation_over_the_host's_own_atom_eV": {"r²SCAN": 0.85, "PBEsol": 0.35, "RPBE": 0.71}, "barrier_of_the_host's_own_atom_eV": {"r²SCAN": 1.84, "PBEsol": 1.82, "RPBE": 1.55}, "vacancy's_formation_energy_with_no_guest_eV": {"r²SCAN": 2.15, "PBEsol": 2.54, "RPBE": 1.77}, "log10_of_the_hop's_rate_per_s": {"100 °C": {"r²SCAN": 7.9, "PBEsol": 8.9, "RPBE": 8.3, "spread": 1.0}, "400 °C": {"r²SCAN": 10.4, "PBEsol": 10.9, "RPBE": 10.6, "spread": 0.5}}, "in_r²SCAN": {"with_no_vacancy": {"distance_from_the_site_Å": 0.9, "neighbours": {"Hf": {"count": 6, "shortest_Å": 2.89, "mean_Å": 3.19}, "N": {"count": 2, "shortest_Å": 2.09, "mean_Å": 2.12}}, "charge_e": 0.49, "volume_Å³": 24.3, "moment_μB": 0.0, "cell's_moment_μB": 0.3}, "at_the_start": {"neighbours": {"Hf": {"count": 6, "shortest_Å": 3.02, "mean_Å": 3.24}, "N": {"count": 3, "shortest_Å": 2.08, "mean_Å": 2.13}}, "charge_e": 1.58, "volume_Å³": 16.7, "moment_μB": 0.0}, "at_the_top": {"neighbours": {"Hf": {"count": 6, "shortest_Å": 3.06, "mean_Å": 3.24}, "N": {"count": 4, "shortest_Å": 2.12, "mean_Å": 2.27}}, "charge_e": 1.55, "volume_Å³": 18.6, "moment_μB": 0.0, "atoms_near": "N 0.66 -1.94 -0.55; N 0.16 0.33 -2.16; N -2.18 0.27 -0.21; N 1.78 -0.55 1.73; N -0.24 1.56 2.17; Hf 2.03 -1.01 -2.06; N -0.79 -1.78 2.51; Hf -2.00 0.60 -2.41; Hf -2.11 1.92 1.43; Hf 0.42 -0.17 3.24; Hf 2.06 -2.42 0.99; Hf 1.41 2.10 -2.29; N -1.99 -2.79 -0.14"}, "moving_most_across_the_top": "the guest", "at_the_end": {"neighbours": {"Hf": {"count": 5, "shortest_Å": 2.99, "mean_Å": 3.28}, "N": {"count": 3, "shortest_Å": 2.02, "mean_Å": 2.11}, "Si": {"count": 1, "shortest_Å": 2.88, "mean_Å": 2.88}}, "charge_e": 1.39, "volume_Å³": 20.2, "moment_μB": 0.0}, "jump_Å": 2.32, "neighbours_left_behind": 4, "other_atoms_that_moved_over_1_Å": [], "band": [[0.0, 0.0], [0.1, 0.16], [0.6, 0.41], [1.0, 0.28], [1.9, -0.21], [2.6, -0.65], [2.9, -0.46], [2.3, -0.41]], "band's_warnings": ["neb_end_point"], "moved_with_spin": false, "rise_in_the_cell's_pressure_from_start_to_top_GPa": -0.18, "estimated_change_at_a_relaxed_volume_eV": {"barrier": 0.0}}}], "run_times": ["r²SCAN relaxations and elastic bands in our DFT code, for a hop into a vacancy, 3 runs (111 atoms): 30 to 61 s each on one H200.", "searches for lower electronic states, and single points in r²SCAN, PBEsol and RPBE, in our DFT code, 4 runs (111 atoms): 88 to 155 s each on one H200.", "a search for paths on the learned potential PET-MAD-S 1.6, 4 runs (111 atoms): 499 to 739 s each on 4 vCPUs (AMD EPYC).", "r²SCAN relaxations and elastic bands in our DFT code, for a hop into a vacancy, 5 runs (111 atoms): 30 to 74 s each on one H100.", "searches for lower electronic states, and single points in r²SCAN, PBEsol and RPBE, in our DFT code, 11 runs (111 to 112 atoms): 38 to 127 s each on one H100.", "r²SCAN relaxations in our DFT code, of a guest on the host's site, 4 runs (112 atoms): 243 to 445 s each on 8 vCPUs (AMD EPYC 9755).", "r²SCAN relaxation of an element's crystal in our DFT code, 2 runs (2 atoms): 15 to 18 s each on 8 vCPUs (AMD EPYC).", "PBEsol relaxation of an element's crystal in our DFT code, 2 runs (2 atoms): 10 to 12 s each on 8 vCPUs (AMD EPYC).", "RPBE relaxation of an element's crystal in our DFT code, 2 runs (2 atoms): 11 to 16 s each on 8 vCPUs (AMD EPYC)."]}